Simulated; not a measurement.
{"formula": "Ca4SbAsO", "space_group": "I4mm", "property": "quasiparticle band gap", "method": {"name": "G₀W₀ from r²SCAN, without phonons or spin–orbit coupling, but for the values that name the coupling", "program": "dft", "known_error": "In our tests on 25 oxides such as SnO₂, CaO and LaAlO₃, G₀W₀ from r²SCAN missed 12 measured band gaps by 0.4 eV on average, either way, and lay 0.3 above 13 edges of absorption."}, "notes": ["For the gap with spin–orbit coupling, each band edge is moved as the coupling moves it in r²SCAN.", "Excitons absorb light below this gap: by some tens of meV in a covalent semiconductor, by up to several tenths of an eV in an oxide, and by 1 to 4 eV where molecular ions or separate groups, such as NO₂⁻ or VO₄³⁻, hold them.", "The DFT code gives the quasiparticle levels, and our own scripts extrapolate them in plane waves and k-points and interpolate them onto a denser mesh of k-points.", "Coordinates of k are in the reciprocal axes of the conventional cell."], "values": {"band_gap_eV": 2.45, "gap_type": "indirect", "valence_top_at": "Γ", "conduction_bottom_at": "zone-boundary point k = (0, 0, 1)", "least_direct_gap_eV": 2.68, "least_direct_gap_at": "zone-boundary point k = (0, 0, 1)", "numerical_error_eV": 0.06, "quasiparticle_weight_at_valence_top": 0.77, "quasiparticle_weight_at_conduction_bottom": 0.78, "gap_between_the_same_states_in_r²SCAN_eV": 1.5, "gap_between_the_same_states_with_bare_exchange_eV": 7.3, "band_gap_with_spin_orbit_eV": 2.31, "least_direct_gap_with_spin_orbit_eV": 2.55}, "structure": {"cell": {"a": 4.594, "c": 16.121}, "sites": [["Ca", "2a", 0, 0, 0], ["Ca", "2a", 0, 0, 0.3458], ["Ca", "4b", 0, 0.5, 0.1581], ["Sb", "2a", 0, 0, 0.8026], ["As", "2a", 0, 0, 0.5286], ["O", "2a", 0, 0, 0.1462]], "relaxed_in": "r²SCAN", "starting_structure": "a calculated one, made by putting other elements into a structure from the Materials Project or the Crystallography Open Database and relaxing it with the learned potential PET-OMat"}, "ground_state": {"method": "r²SCAN", "program": "dft", "energy_above_hull_meV_per_atom": 1, "band_gap_eV": 1.5, "band_gap_with_spin_orbit_eV": 1.37, "magnetic_order": "none"}, "notes_on_the_results": {"notes": ["On 32 k-points, with the screening and the empty bands cut off at 100 eV, G₀W₀'s gap is an unconverged 2.36 eV. Extrapolating the mesh, from 18 and 32 points, changes that by +0.03 eV. Extrapolating the basis, by runs with harder PAW files and cutoffs of up to 260 eV on a coarser mesh, and by a remainder that is fitted to higher cutoffs in small cells, changes it by +0.05 eV. The numerical error is about ±0.06 eV, mostly from the basis."]}, "run_times": {"this_property": ["G₀W₀@r²SCAN quasiparticle energies with their ground state, 5 runs (7 atoms): from 9 s (2×2×2 k-mesh, 424 bands, 100 eV screening cutoff) to 62 s (32 k-points, 424 bands, 100 eV screening cutoff) on 4 vCPUs (Intel Xeon), summing to 2.6 min.", "G₀W₀@r²SCAN quasiparticle energies with their ground state (7 atoms, 2×2×2 k-mesh, 1,660 bands, 260 eV screening cutoff): 35 s on 16 vCPUs (Intel Xeon).", "r²SCAN single point with band energies (7 atoms, 75 k-points, bands at 8 k-points): 8 s on 4 vCPUs (Intel Xeon).", "r²SCAN+SOC single point with band energies (7 atoms, 75 k-points, with a search for the band edges over many further k-points): 7 s on 16 vCPUs (AMD EPYC).", "Together these used 22 vCPU-minutes."]}}